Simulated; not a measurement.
{"formula": "Sc3CrS6", "space_group": "R-3", "property": "Bader charges", "method": {"name": "r²SCAN, with Bader's analysis of the density", "program": "our DFT code", "known_error": "In our tests on over 100 crystals, our DFT code's and VASP's mean charges of an element differed by 0.01 e in the median, and by about 0.3 e at most, in perchlorates, where our DFT code's match a calculation with all the electrons."}, "notes": ["A Bader charge is not an oxidation state: in a salt it's usually smaller, and in an alloy it also counts how the atoms share the space.", "Our own script averages the atoms' charges, and gives any maximum of the density on a bond between two like atoms of a non-metal or metalloid to those atoms.", "The remaining notes are on the crystal's structure and ground state.", "r²SCAN can choose the wrong magnetic order, or give one to a crystal that really has none."], "caution": "The crystal's structure or ground state is in some doubt; see the notes after the results.", "values": {"mean_charges_e": {"Sc": 1.87, "Cr": 1.44, "S": -1.18}, "mean_basin_volumes_Å3": {"Sc": 10.1, "Cr": 9.8, "S": 27.0}}, "structure": {"cell": {"a": 6.378, "c": 17.191}, "sites": [["Sc", "3a", 0, 0, 0], ["Sc", "6c", 0, 0, 0.3163], ["Cr", "3b", 0, 0, 0.5], ["S", "18f", 0.0149, 0.3151, 0.5835]], "relaxed_in": "r²SCAN", "starting_structure": "a calculated one from the Alexandria database"}, "ground_state": {"method": "r²SCAN", "program": "our DFT code", "energy_above_hull_meV_per_atom": 54, "magnetic_order": "ferromagnetic"}, "notes_on_the_results": {"notes": ["The remaining notes are on the crystal's structure and ground state.", "Without a U, the gap in r²SCAN of a compound with moments on an open d shell can be several times too narrow."]}, "run_times": {"this_property": ["Our DFT code, r²SCAN single point with Bader charges (10 atoms, 256 k-points, spin-polarised): 13 s on 16 vCPUs (AMD EPYC)."]}}